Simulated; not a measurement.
{"material": "amorphous SiO₂/largely crystalline HfO₂ with an oxide layer of 50% Ce and 50% Dy", "family": "dipole layers between amorphous silica and largely crystalline hafnia", "design": {"dopant": "Ce", "codopant": "Dy", "share": 50}, "added_cations_1e14_per_cm2": {"Ce": 3.63, "Dy": 3.63}, "method": "Learned potentials made this structure. NEP89 quenched the two films, and PET-MAD relaxed them, and then, with every mass set to 25 u, melted the middle of the stack at 5000 K, held it at 3200 K for 4.5 ps, cooled it to 1400 K in 9 ps and then to 100 K, and relaxed it. r²SCAN in our DFT code at 500 eV (PAW, Γ point, dipole correction) then relaxed it for up to 12 steps, towards 0.12 eV/Å. Atoms tagged 0 stayed where the potentials put them, and those tagged 2 moved as one body. The undoped stacks' and crystalline oxides' values were calculated beforehand in our DFT code, with the same PAW files. A threshold shift is the vacuum step of a blank, which is the same stack with a layer of HfO₂, less this stack's. The learned potential is poor for open 4f shells, so it melted Y in place of Dy, and only the DFT relaxation tells the two apart. There Dy is trivalent, with its 4f electrons held in the core, so their levels are left out of the gap.", "check_against_measurements": "This method missed its check: for six elements, differences between mean shifts were 0.32 V off, where 0.25 was allowed and predicting no change gives 0.44. That supports a large change's direction, and not its size. The other quantities are unchecked. No measured shift was compared for Ce. Measured with Dy alone, in other stacks: about −0.25 V from a 1 nm cap, of which an unknown share reached the interface (Van Elshocht et al., Journal of Vacuum Science and Technology B 27, 209, 2009).", "limits": "There is no silicon channel, gate metal or fixed charge, and the layer was put at the interface by hand. The potentials have no explicit long-range electrostatics. PET-MAD's energies favour large dipoles more than r²SCAN's do, so it probably exaggerates differences between layers. The slab's free faces can set its gap. The melt's height is fixed by an assumed volume for each oxide, which the added thickness mostly repeats.", "note": "This is one small glass. Its step scatters from glass to glass by 0.6 to 1.2 V, depending on the layer, so only the mean of many is a prediction. A state's shares are as our DFT code divides it among the atoms, and another division would give other shares.", "caution": "Some of these results are doubtful; see the notes after them.", "zero_of_the_shifts": "The blank only adds HfO₂ to HfO₂, which should shift nothing, yet its vacuum step lies 0.26 ± 0.05 V from that of the stack with no layer, for an unknown cause. So the zero of these shifts is unsure by about that much, and those from the blank were mostly more negative than the measured ones.", "threshold_shift_of_all_cells_V": {"mean": -0.493, "standard_error": 0.064, "cells": 121, "mean_from_the_stack_with_no_layer": -0.224}, "r2SCAN": {"vacuum_step_hafnia_less_silica_eV": -0.39, "slab_gap_eV": 1.094, "highest_filled_state_shares": {"Si": 0.0, "O": 0.95, "Hf": 0.05, "Ce": 0.0, "Dy": 0.0}, "lowest_empty_state_shares": {"Si": 0.0, "O": 0.05, "Hf": 0.0, "Ce": 0.95, "Dy": 0.0}, "threshold_shift_V": -0.851, "largest_force_left_eV_per_angstrom": 0.104, "dopants": {"Ce": {"effective_coordination_number": 4.17, "oxygen_bond_angstrom": 2.181, "share_of_its_oxygens_on_Si": 0.27, "share_of_its_oxygens_on_Hf": 0.53}, "Dy": {"effective_coordination_number": 5.47, "oxygen_bond_angstrom": 2.294, "share_of_its_oxygens_on_Si": 0.35, "share_of_its_oxygens_on_Hf": 0.55}}, "Si_O_Si_bridges": 43, "oxygens_on_one_Si": 10, "O_O_bonds": 0}, "structure_from_the_learned_potentials": {"cell_angstrom": [10.5, 10.5, 29.0], "elements": "Si Si O O O O Si Si O Si Si Si O O Si O O O O O Si Si Si O Si Si O O Si Si O Si O O O O O Si Si O O O O O O O O O O O Si O Si O O O Si O O O Si O O O O O O O O Si Si O O O O O Hf Hf Hf O O O Hf O O O O O Hf O Hf O Hf O O O O Hf O O Hf O Hf Hf Hf O O Hf Hf O Hf O O O O O Hf O O O O O Hf Hf Hf O Hf O Hf O O O O O O Hf O O O O O Hf O Hf Ce O O O O Ce O O Dy Dy O O O O O O Ce O Ce Dy Dy O", "tags": "1110111010001000001010101001111100010000111001100100101001011110011001011121111112121222212121211222122211121122221211122121211222111122222211211111111111111111111111", "positions_angstrom": [[3.428, 1.512, 13.677], [8.392, 0.791, 9.007], [2.242, 5.778, 9.381], [2.651, 1.291, 7.02], [5.932, 6.506, 15.509], [9.665, 0.109, 9.736], [4.677, 10.242, 11.711], [8.625, 1.405, 5.911], [10.487, 9.394, 11.969], [2.862, 2.906, 6.951], [1.826, 6.92, 8.304], [10.411, 3.842, 5.861], [9.266, 6.416, 11.595], [6.499, 3.457, 7.184], [7.624, 4.631, 7.228], [4.256, 3.054, 6.029], [7.015, 5.874, 6.404], [8.949, 10.359, 5.488], [5.525, 9.484, 12.853], [7.37, 8.236, 5.363], [0.248, 0.113, 10.981], [3.783, 0.12, 7.058], [3.473, 4.719, 9.514], [3.461, 9.398, 6.027], [7.835, 7.052, 11.243], [7.291, 8.768, 8.569], [8.755, 1.414, 7.554], [8.941, 3.838, 16.367], [0.755, 2.347, 13.126], [6.464, 4.802, 9.811], [0.222, 1.562, 11.817], [6.725, 1.992, 11.111], [2.096, 7.242, 5.158], [6.136, 8.044, 7.679], [7.091, 1.838, 5.425], [3.588, 5.64, 13.141], [9.135, 4.276, 6.774], [0.604, 6.722, 5.645], [6.324, 7.329, 6.215], [3.176, 3.6, 8.409], [6.461, 2.19, 15.859], [1.827, 1.48, 13.987], [7.249, 2.032, 12.636], [7.843, 4.937, 8.792], [9.776, 2.42, 5.279], [7.591, 8.029, 9.973], [1.712, 8.299, 9.153], [1.421, 3.504, 6.444], [3.222, 7.095, 7.48], [6.795, 5.79, 11.069], [3.409, 7.758, 6.002], [8.639, 8.682, 7.61], [9.936, 2.658, 15.793], [4.869, 7.239, 5.493], [3.836, 9.122, 10.844], [10.0, 7.893, 5.38], [8.78, 8.806, 5.961], [1.706, 0.1, 10.227], [7.026, 10.352, 8.817], [5.67, 0.77, 10.909], [3.057, 4.224, 12.584], [6.455, 4.694, 13.827], [6.142, 3.429, 10.601], [5.224, 0.85, 6.833], [3.758, 9.966, 8.519], [3.872, 3.094, 13.478], [5.009, 5.26, 9.214], [0.204, 5.249, 5.024], [0.657, 6.54, 7.262], [2.723, 9.48, 9.679], [5.748, 2.313, 6.312], [7.95, 1.915, 10.052], [1.323, 9.768, 16.678], [8.994, 2.571, 19.192], [7.916, 2.558, 23.97], [6.424, 9.512, 20.371], [5.402, 8.088, 16.645], [5.218, 4.445, 19.756], [5.032, 7.707, 19.802], [3.777, 2.668, 16.426], [3.933, 9.45, 19.84], [2.666, 6.062, 23.964], [2.39, 5.971, 18.753], [10.358, 2.56, 23.913], [9.938, 2.683, 14.101], [7.918, 6.056, 23.965], [2.66, 9.561, 23.968], [10.312, 7.813, 21.956], [9.063, 7.809, 23.543], [6.414, 6.098, 20.289], [6.476, 9.557, 22.443], [3.691, 1.176, 18.547], [9.064, 0.806, 23.545], [9.056, 5.739, 19.047], [7.589, 4.304, 22.154], [3.864, 6.092, 20.203], [8.735, 9.604, 14.537], [3.81, 0.808, 23.543], [5.062, 0.807, 21.958], [7.591, 0.805, 22.157], [2.242, 2.755, 17.763], [5.062, 7.806, 21.956], [3.81, 7.81, 23.54], [3.812, 4.309, 23.545], [10.273, 0.899, 19.816], [6.354, 0.993, 18.188], [1.861, 7.947, 18.353], [1.226, 6.062, 22.437], [4.858, 0.859, 16.677], [6.288, 4.053, 17.92], [6.476, 6.056, 22.442], [7.59, 7.809, 22.155], [5.062, 4.308, 21.96], [10.313, 0.808, 21.957], [1.127, 9.902, 20.288], [10.359, 6.061, 23.91], [2.246, 7.977, 16.205], [9.11, 1.386, 16.396], [5.919, 2.581, 20.32], [2.34, 7.813, 22.149], [2.341, 0.812, 22.152], [3.866, 9.533, 17.065], [6.475, 2.554, 22.443], [7.605, 2.541, 17.655], [1.224, 9.562, 22.438], [1.078, 5.853, 20.317], [5.253, 0.617, 19.873], [10.354, 9.562, 23.913], [1.227, 2.561, 22.44], [2.665, 2.561, 23.969], [9.142, 7.658, 17.25], [9.217, 9.883, 18.836], [7.395, 7.627, 12.706], [9.32, 5.788, 14.372], [5.101, 9.557, 23.911], [9.063, 4.306, 23.541], [5.107, 2.557, 23.917], [5.109, 6.061, 23.916], [7.911, 9.558, 23.976], [2.341, 4.311, 22.154], [6.531, 7.961, 18.331], [10.25, 4.31, 19.852], [10.313, 4.307, 21.955], [2.311, 9.916, 18.635], [8.302, 4.538, 13.145], [0.487, 7.83, 15.194], [4.203, 6.996, 17.898], [0.897, 2.608, 20.383], [1.46, 3.794, 12.766], [5.238, 7.048, 13.525], [0.945, 4.371, 18.251], [0.957, 2.868, 16.18], [6.885, 0.326, 14.171], [10.149, 5.839, 16.483], [1.872, 6.054, 16.649], [3.386, 4.108, 11.002], [3.496, 4.103, 18.727], [1.097, 1.129, 18.323], [3.885, 7.942, 14.976], [4.455, 0.795, 14.662], [8.464, 7.761, 19.339], [6.241, 9.828, 16.0], [9.712, 9.612, 16.475], [9.702, 7.949, 13.356], [5.374, 4.116, 15.749], [3.537, 0.745, 12.27]]}, "structure_after_r2SCAN": {"cell_angstrom": [10.5, 10.5, 29.0], "elements": "Si Si O O O O Si Si O Si Si Si O O Si O O O O O Si Si Si O Si Si O O Si Si O Si O O O O O Si Si O O O O O O O O O O O Si O Si O O O Si O O O Si O O O O O O O O Si Si O O O O O Hf Hf Hf O O O Hf O O O O O Hf O Hf O Hf O O O O Hf O O Hf O Hf Hf Hf O O Hf Hf O Hf O O O O O Hf O O O O O Hf Hf Hf O Hf O Hf O O O O O O Hf O O O O O Hf O Hf Ce O O O O Ce O O Dy Dy O O O O O O Ce O Ce Dy Dy O", "tags": "1110111010001000001010101001111100010000111001100100101001011110011001011121111112121222212121211222122211121122221211122121211222111122222211211111111111111111111111", "positions_angstrom": [[3.284, 1.775, 13.578], [8.37, 0.813, 9.009], [2.206, 5.768, 9.359], [2.651, 1.291, 7.02], [5.729, 6.948, 15.39], [9.639, 0.116, 9.711], [4.599, 10.435, 11.711], [8.625, 1.405, 5.911], [10.504, 9.541, 11.974], [2.862, 2.906, 6.951], [1.826, 6.92, 8.304], [10.411, 3.842, 5.861], [9.154, 6.514, 11.682], [6.499, 3.457, 7.184], [7.624, 4.631, 7.228], [4.256, 3.054, 6.029], [7.015, 5.874, 6.404], [8.949, 10.359, 5.488], [5.415, 9.733, 12.912], [7.37, 8.236, 5.363], [0.229, 0.222, 10.936], [3.783, 0.12, 7.058], [3.478, 4.763, 9.467], [3.461, 9.398, 6.027], [7.725, 7.076, 11.234], [7.291, 8.768, 8.569], [8.755, 1.414, 7.554], [8.731, 4.207, 16.136], [0.618, 2.564, 12.977], [6.417, 4.847, 9.732], [0.134, 1.707, 11.694], [6.667, 2.114, 11.035], [2.096, 7.242, 5.158], [6.136, 8.044, 7.679], [7.091, 1.838, 5.425], [3.361, 5.897, 13.055], [9.135, 4.276, 6.774], [0.604, 6.722, 5.645], [6.324, 7.329, 6.215], [3.176, 3.6, 8.409], [6.225, 2.63, 15.735], [1.68, 1.709, 13.862], [7.105, 2.343, 12.567], [7.843, 4.937, 8.792], [9.776, 2.42, 5.279], [7.559, 8.024, 9.955], [1.734, 8.301, 9.17], [1.421, 3.504, 6.444], [3.222, 7.095, 7.48], [6.757, 5.764, 11.035], [3.409, 7.758, 6.002], [8.639, 8.682, 7.61], [9.744, 3.012, 15.632], [4.869, 7.239, 5.493], [3.783, 9.247, 10.904], [10.0, 7.893, 5.38], [8.78, 8.806, 5.961], [1.677, 0.173, 10.161], [7.026, 10.352, 8.817], [5.662, 0.846, 10.876], [2.926, 4.45, 12.501], [6.216, 5.038, 13.803], [6.012, 3.429, 10.354], [5.224, 0.85, 6.833], [3.758, 9.966, 8.519], [3.714, 3.357, 13.444], [4.982, 5.376, 9.136], [0.204, 5.249, 5.024], [0.657, 6.54, 7.262], [2.698, 9.526, 9.677], [5.748, 2.313, 6.312], [7.943, 1.947, 10.053], [1.108, 10.214, 16.545], [8.776, 3.028, 19.026], [7.665, 3.07, 23.842], [6.169, 10.018, 20.239], [5.176, 8.532, 16.533], [5.005, 4.945, 19.624], [4.794, 8.215, 19.692], [3.532, 3.06, 16.301], [3.689, 9.93, 19.701], [2.415, 6.574, 23.836], [2.178, 6.428, 18.64], [10.107, 3.073, 23.785], [9.796, 2.956, 13.934], [7.667, 6.568, 23.837], [2.408, 10.074, 23.839], [10.061, 8.325, 21.828], [8.812, 8.322, 23.415], [6.211, 6.606, 20.148], [6.225, 10.07, 22.314], [3.433, 1.634, 18.431], [8.812, 1.319, 23.417], [8.856, 6.14, 18.809], [7.338, 4.816, 22.025], [3.644, 6.575, 20.081], [8.503, 9.923, 14.42], [3.559, 1.321, 23.415], [4.811, 1.32, 21.83], [7.34, 1.317, 22.029], [2.013, 3.192, 17.657], [4.812, 8.319, 21.828], [3.559, 8.323, 23.412], [3.561, 4.822, 23.416], [10.031, 1.368, 19.693], [6.114, 1.493, 18.089], [1.606, 8.394, 18.218], [0.975, 6.575, 22.309], [4.631, 1.283, 16.593], [6.082, 4.511, 17.77], [6.225, 6.569, 22.314], [7.339, 8.321, 22.027], [4.811, 4.82, 21.832], [10.062, 1.321, 21.829], [0.884, 10.38, 20.159], [10.108, 6.574, 23.782], [2.025, 8.402, 16.103], [8.868, 1.759, 16.209], [5.676, 3.09, 20.19], [2.089, 8.325, 22.02], [2.09, 1.324, 22.023], [3.64, 9.97, 16.933], [6.224, 3.067, 22.315], [7.38, 2.989, 17.51], [0.972, 10.074, 22.31], [0.819, 6.34, 20.168], [5.0, 1.115, 19.765], [10.103, 10.074, 23.784], [0.976, 3.073, 22.312], [2.414, 3.074, 23.84], [8.882, 8.09, 17.163], [9.0, 10.318, 18.715], [7.179, 7.723, 12.621], [9.105, 6.168, 14.401], [4.85, 10.07, 23.782], [8.812, 4.818, 23.412], [4.856, 3.07, 23.788], [4.858, 6.574, 23.788], [7.66, 10.07, 23.847], [2.09, 4.823, 22.025], [6.305, 8.445, 18.221], [10.037, 4.766, 19.73], [10.062, 4.819, 21.826], [2.058, 10.373, 18.512], [8.114, 4.843, 13.255], [0.232, 8.225, 15.163], [3.974, 7.473, 17.784], [0.679, 3.086, 20.232], [1.335, 3.985, 12.577], [4.994, 7.375, 13.437], [0.723, 4.818, 18.114], [0.748, 3.256, 16.051], [6.722, 0.718, 14.163], [9.93, 6.233, 16.502], [1.687, 6.476, 16.537], [3.422, 4.231, 10.979], [3.309, 4.579, 18.554], [0.835, 1.576, 18.187], [3.659, 8.313, 14.861], [4.295, 1.091, 14.591], [8.224, 8.187, 19.22], [6.07, 10.26, 15.987], [9.497, 10.02, 16.38], [9.485, 8.243, 13.346], [5.089, 4.521, 15.692], [3.475, 1.008, 12.171]]}, "notes_on_the_results": {"known_limit": "Where our DFT code holds a lanthanide's 4f shell in the core, it uses pslibrary's PAW files with an added f projector. That projector was set by agreement with VASP, so a repeat in VASP isn't wholly independent. "}, "run_times": ["melt and quench of 2 cells with the learned potential PET-MAD, 64 runs (166 atoms): 2,069 to 6,482 s each on 4 vCPUs (AMD EPYC, Intel Xeon).", "r²SCAN relaxation in our DFT code, 128 runs (166 atoms): 449 to 12,205 s each on 16 vCPUs (AMD EPYC, Intel Xeon).", "HSE06 single point in our DFT code, 3 runs (166 atoms): 586 to 864 s each on 16 vCPUs (AMD EPYC, Intel Xeon)."]}